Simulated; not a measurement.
{"formula": "TlCu2SnCl8", "space_group": "P-1", "property": "Bader charges", "method": {"name": "r²SCAN+U+rVV10 (U = 3 eV on Cu), with Bader's analysis of the density", "program": "our DFT code", "known_error": "In our tests on over 100 crystals, our DFT code's and VASP's mean charges of an element differed by 0.01 e in the median, and by about 0.3 e at most, in perchlorates, where our DFT code's match a calculation with all the electrons."}, "notes": ["Sites are numbered by element in the order of the structure's list, and are given only where an element's atoms differ by 0.05 e or more.", "A Bader charge is not an oxidation state: in a salt it's usually smaller, and in an alloy it also counts how the atoms share the space.", "Our own script averages the atoms' charges, and gives any maximum of the density on a bond between two like atoms of a non-metal or metalloid to those atoms.", "The values leave out spin–orbit coupling.", "The remaining notes are on the crystal's structure and ground state.", "In our tests on five chlorides and bromides, the gap in r²SCAN with a U was up to 1.5 eV too narrow.", "r²SCAN+U+rVV10 can choose the wrong magnetic order, or give one to a crystal that really has none.", "Where Cu is beyond divalent, the gap and the moments can be false: r²SCAN with a U gave both to LaCuO₃, whose films are paramagnetic metals (Wang et al., arXiv:2504.07369, 2025)."], "structure": {"cell": {"a": 6.068, "b": 6.444, "c": 8.266, "alpha": 73.58, "beta": 80.11, "gamma": 84.67}, "sites": [["Tl", "1a", 0, 0, 0], ["Cu", "2i", 0.4778, 0.5235, 0.8164], ["Sn", "1g", 0, 0.5, 0.5], ["Cl", "2i", 0.0855, 0.5228, 0.7805], ["Cl", "2i", 0.1659, 0.8388, 0.3595], ["Cl", "2i", 0.3619, 0.2998, 0.4499], ["Cl", "2i", 0.5123, 0.7685, 0.9635]], "relaxed_in": "r²SCAN+U+rVV10 (U = 3 eV on Cu)", "starting_structure": "a calculated one from the Alexandria database"}, "values": {"mean_charges_e": {"Tl": 0.8, "Cu": 0.83, "Sn": 2.12, "Cl": -0.57}, "charges_of_unlike_sites_e": {"Cl1": -0.62, "Cl2": -0.57, "Cl3": -0.56, "Cl4": -0.54}, "mean_basin_volumes_Å3": {"Tl": 32.1, "Cu": 13.5, "Sn": 12.5, "Cl": 28.6}}, "ground_state": {"method": "r²SCAN+U+rVV10", "program": "our DFT code", "energy_above_hull_meV_per_atom": 47, "magnetic_order": "antiferromagnetic"}, "run_times": {"this_property": ["Our DFT code, r²SCAN+U+rVV10 single point with Bader charges (24 atoms, 72 k-points, spin-polarised): 2.2 min on 16 vCPUs (Intel Xeon)."]}}